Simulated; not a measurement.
{"formula": "Mg4Sn3", "space_group": "Immm", "property": "Bader charges", "method": {"name": "r²SCAN, with Bader's analysis of the density", "program": "our DFT code", "known_error": "In our tests on over 100 crystals, our DFT code's and VASP's mean charges of an element differed by 0.01 e in the median, and by about 0.3 e at most, in perchlorates, where our DFT code's match a calculation with all the electrons."}, "notes": ["Sites are numbered by element in the order of the structure's list, and are given only where an element's atoms differ by 0.05 e or more.", "A Bader charge is not an oxidation state: in a salt it's usually smaller, and in an alloy it also counts how the atoms share the space.", "Our own script averages the atoms' charges, and gives any maximum of the density on a bond between two like atoms of a non-metal or metalloid to those atoms.", "Electrons between the atoms, as in an electride, count as an atom's unless the density has a maximum there.", "The values leave out spin–orbit coupling.", "The remaining notes are on the crystal's structure and ground state.", "r²SCAN puts grey tin, the reference for Sn, about 0.1 eV per atom too far below white tin, the metal (against the real difference in Mehl et al., arXiv:2010.07168). So a metal's formation energy can be about 0.1 eV too high for each Sn atom, as our fit to measured intermetallics also finds, with a wide scatter. That changes its energy above the hull only where elemental Sn is a competing phase."], "structure": {"cell": {"a": 3.349, "b": 4.308, "c": 22.568}, "sites": [["Mg", "4i", 0, 0, 0.2875], ["Mg", "4i", 0, 0, 0.428], ["Sn", "2a", 0, 0, 0], ["Sn", "4i", 0, 0, 0.1494]], "relaxed_in": "r²SCAN", "starting_structure": "a calculated one from the Alexandria database"}, "values": {"mean_charges_e": {"Mg": 1.41, "Sn": -1.88}, "charges_of_unlike_sites_e": {"Mg1": 1.37, "Mg2": 1.45, "Sn1": -1.5, "Sn2": -2.06}, "mean_basin_volumes_Å3": {"Mg": 8.5, "Sn": 43.0}}, "ground_state": {"method": "r²SCAN", "program": "our DFT code", "energy_above_hull_meV_per_atom": 138, "magnetic_order": "none"}, "run_times": {"this_property": ["Our DFT code, r²SCAN single point with Bader charges (7 atoms, 675 k-points): 22 s on 4 vCPUs (AMD EPYC)."]}}